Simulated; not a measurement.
{"formula": "LuBi3O6", "space_group": "R-3", "property": "point defect", "of": {"defect": "O vacancy", "site": ["O", "18f", 0.021, 0.1737, 0.869]}, "method": {"name": "r²SCAN supercell at one k-point, searched from several starting structures in PBEsol, corrected for its size, and set against HSE06's band edges", "program": "VASP 6.6.1, with our DFT code for the band edges and the permittivity, and pydefect 0.10.1 for the correction", "known_error": "Seven anion vacancies' levels were 0.6 eV from measured ones on average; formation energies were 0.5 eV off for Schottky and Frenkel pairs, nearly all in halides, and a like calculation of neutral oxygen vacancies was 0.8 eV off."}, "notes": ["In such a compound of Bi, HSE06's gap may be too wide as well as too narrow, and the levels' depths err with it. The edges' error also passes into the formation energies of charged states, and of those with a shallow or localised carrier.", "The remaining notes are on the crystal's structure and ground state.", "With spin–orbit coupling a gap in r²SCAN is usually too narrow, so it needn't be nearer the real one than the gap without."], "caution": "Some of these results are doubtful; see the notes after them.", "structure": {"cell": {"a": 10.336, "c": 10.951}, "sites": [["Lu", "3a", 0, 0, 0], ["Lu", "3b", 0, 0, 0.5], ["Bi", "18f", 0.0494, 0.257, 0.2058], ["O", "18f", 0.021, 0.1737, 0.869], ["O", "18f", 0.0526, 0.202, 0.3921]], "relaxed_in": "r²SCAN", "starting_structure": "a calculated one from the Materials Project"}, "values": {"host_band_gap_eV": 3.45, "stable_charges": [2, 0], "further_charges_may_be_stable": true, "transition_levels": [{"charges": "+2/0", "above_valence_band_eV": 2.37, "below_conduction_band_eV": 1.09}], "formation_energy_with_fermi_level_at_valence_band_top_eV": {"+2": -2.76, "+1": -0.28, "0": 1.97}, "formation_energy_with_fermi_level_in_mid_gap_eV": 0.69, "growth_for_these_energies": {"favours_the_defect": "most", "chemical_potentials_from_elements_at_0_K_eV": {"O": -2.14}, "in_equilibrium_with": ["the phases into which the crystal would decompose, in its place", "elemental Bi", "solid Bi₂O₃ from the Materials Project"]}, "opposite_growth": {"chemical_potentials_from_elements_at_0_K_eV": {"O": -1.1}, "in_equilibrium_with": ["the phases into which the crystal would decompose, in its place", "O₂ gas at 1000 K and 1 bar"], "adds_to_formation_energy_eV": 1.04}, "capture_of_a_carrier": {"charge_before": 0, "captures": "hole", "zero_phonon_line_eV": 2.24, "relaxation_energy_eV": 0.76, "mean_phonon_energy_meV": 39, "huang_rhys_factor": null, "classical_barrier_to_nonradiative_capture_eV": 0.72, "emission_peak_if_radiative_eV": 1.48, "emission_width_at_300_K_eV": 0.51}}, "ground_state": {"method": "r²SCAN", "program": "our DFT code", "energy_above_hull_meV_per_atom": 67, "magnetic_order": "none"}, "notes_on_the_results": {"notes": ["Charges from +2 to 0 were calculated, in a supercell of 60 atoms whose images lie 10.3 Å apart. There, at one mean-value k-point, away from Γ, VASP relaxed seven defect structures with PBEsol, and then, with r²SCAN, the best at each charge that the defect held. A relaxation stops, often at its first step in the second functional, once it is predicted to gain under 4 meV more in the first or 8 meV in the second, and that gain is counted. One that runs out of steps may have up to 50 meV left. The size correction (after Kumagai and Oba) uses a static permittivity of 19 to 41 by axis. Of two sites it is on the one that is lowest at a charge of +2, by 0.10 eV in PBEsol. Its other charges were started only there, and on another site its levels may differ.", "Aligned by the mean electrostatic potential, HSE06's valence-band top lies 0.50 eV below r²SCAN's, and its conduction-band bottom 0.21 eV above r²SCAN's, whose gap is 2.75 eV with the supercell's settings. These values leave out spin–orbit coupling, which narrows the ground state's gap by 0.25 eV. Unless it is said below, a deep level stays put while those edges move, so its depth changes by that edge's shift.", "The level (+2/0) takes more than one electron at once (negative U), and there the charge +1 lies 0.12 eV higher.", "At a charge of +2, its 2 nearest Bi (at first 2.21 to 2.43 Å away) move about 0.15 Å outwards, and its nearest Lu (at first 2.22 Å away) moves about 0.2 Å outwards. At a charge of 0, its 2 nearest Bi (at first 2.21 to 2.43 Å away) move by under 0.05 Å on average, and its nearest Lu (at first 2.22 Å away) moves about 0.1 Å outwards.", "These energies put the crystal 67 meV per atom above its competing phases of other formulas, so it is taken as level with them, which narrows the chemical potentials' range or fixes them.", "At a charge of 0 the defect can capture a hole from the valence-band top, which frees 2.24 eV. The atoms then move, by 6.9 amu^½ Å in mass-weighted distance, and give 0.76 eV to phonons, so the emission peaks at 1.48 eV. Of that relaxation, 0.30 eV is the correction for the cell's size, mostly for the ions' polarisation beyond it. The motion and its forces are only those within the cell. By the forces that set off that motion, the phonons' mean energy is 39 meV, and so the Huang–Rhys factor is 20. That makes the band 0.41 eV wide at half its height in the cold, and 0.51 eV at 300 K. The two states' parabolas cross 0.72 eV up, which is the classical barrier to capture without light. Any error in HSE06's gap passes into these energies. This capture is at the level (+1/0), 2.24 eV above the valence-band top and 1.21 eV below the conduction-band bottom. That isn't among the levels above, since the state at a charge of +1 misses being stable by 0.12 eV where it comes nearest. In that state, with one unpaired electron and 46% of the atoms' spin on one Bi, its 2 nearest Bi (at first 2.21 to 2.43 Å away) move about 0.1 Å outwards, and its nearest Lu (at first 2.22 Å away) moves about 0.15 Å outwards. Stiff modes rule the phonons' mean energy, and far softer ones the atoms' motion, so that Huang–Rhys factor can't be trusted. The hole is taken from its band's edge, though by this method it first traps itself in this crystal, by 0.44 eV, which would lower the zero-phonon line by as much. In our tests in GaN, this method's emission peaks were 0.15 to 0.9 eV too low.", "No run was made at a negative charge, since the search stops where PBEsol shows no level of the defect's own for more electrons, so such a state isn't ruled out.", "O₂ is taken as no richer than at 1000 K and 1 bar, and all else is at 0 K. With the Fermi level less than 1.38 eV above the valence-band top its energy is below zero, so it would form until it had pushed the Fermi level back. No growth is in equilibrium with so unstable a crystal. Its own atoms' chemical potentials are on average 0.07 eV higher than those that are used, and one element's may be many times that, which would shift the formation energies, but not the levels.", "The remaining notes are on the crystal's structure and ground state.", "Without spin–orbit coupling, a wide gap in r²SCAN of an oxide of Bi is typically within about 10% of the measured edge of absorption."]}, "run_times": {"this_property": ["Our DFT code, r²SCAN single point (20 atoms, 54 k-points): 15 s on 4 vCPUs (AMD EPYC).", "Our DFT code, HSE06 single point with band energies (20 atoms, 54 k-points, bands at 1 k-point): 2.3 min on 16 vCPUs (AMD EPYC).", "Our DFT code, r²SCAN single point with band energies (20 atoms, 54 k-points, bands at 4 k-points): 6 s on 4 vCPUs (AMD EPYC 9R45).", "Our DFT code, r²SCAN DFPT Γ-point phonons, permittivity and Born charges with their ground state (20 atoms, 54 k-points, further k-points of its own for the field's response): 3.7 min on 4 vCPUs (Intel Xeon 6975P-C).", "pydefect, finite-size charge corrections, 9 runs: 1 to 3 s each on 4 vCPUs, summing to 22 s.", "Its runs, timed or not, include those on the perfect crystal, and any on an element, but not those behind its hull of competing phases."]}}